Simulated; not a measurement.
{"fragment": "CH2", "formula": "CH2", "face": "tetragonal WSi₂(112)", "about": "Part of a network of reactions for the thermal atomic layer deposition of WSi2 on itself. The slab was cut from the crystal at rev-vdW-DF2's lattice (a = 3.226, c = 7.858 Å), and is 8.4 Å thick, with its lowest 57% of atoms held and Si outermost. In rev-vdW-DF2 it had the lowest surface energy of 19 endings of 9 low-index faces that aren't polar, each in its smallest cell, at chemical potentials midway between those of the film's equilibria with its two neighbouring solids. In rev-vdW-DF2's tests of this slab with Cl, CO and an adatom, a finer k-mesh than the energies' moved an energy of adsorption by up to 0.005 eV (0.3%), a wider cell (where the site was the same) by 0.04 eV (2.4%), and more held layers by 0.09 eV (5.5%), where the percentages are of those energies' mean size. Its outer atoms shift off their symmetric places, in patterns that lie within 0.02 eV a cell of one another. The film is taken to be this form of the crystal, though it may grow in another, or be amorphous.", "method": "Plane-wave PAW DFT. rev-vdW-DF2 made the structures and vibrations, from starts that learned potentials proposed, and r²SCAN+rVV10, optB88-vdW and RPBE are single points on those structures. optB88-vdW is close kin to rev-vdW-DF2, so their agreement shows little, and RPBE has no dispersion, so it binds large fragments too weakly. A star marks what is adsorbed. Each fragment is alone in its cell on a clean face, where a film that grows is crowded and rough. Energies are electronic, with no zero-point energy unless they say so. The slab is W24Si60, with its lowest 48 atoms held, in a cell of 1.24 nm² by 22.5 Å, with a dipole correction. Its k-mesh is 2×2 shifted for structures and 3×3 for energies, which are extrapolated from a Gaussian smearing of 0.2 eV. Each energy had a search for lower electronic states. rev-vdW-DF2's also tested for a magnet, and the other methods have spin only where it found one. Free molecules and solids were relaxed in rev-vdW-DF2 too, in cells and meshes of their own, and each method has one cutoff for them and the slab. Atoms count as bonded within 1.22 times the sum of their covalent radii plus 0.1 Å, and hollows of different stacking aren't told apart. Wavenumbers are with the slab held still, so by the reduced mass the stretch of a bond to one of its atoms is too low, by up to about half where that atom is much the lighter.", "search": "The learned potential PET-MAD relaxed 32 starts, which were made by docking it at random sites. It then tried 16 changes to the lowest. Another learned potential relaxed 96 more starts. DFT relaxed 2 of the proposed structures.", "known_errors": ["Against 9 binding energies of H, O and small molecules on Ru, Rh and Ir, derived from measurements, the mean absolute error was 0.33 eV (29% of the mean size) in rev-vdW-DF2, 0.49 (43%) in r²SCAN+rVV10, 0.33 (29%) in optB88-vdW and 0.29 (25%) in RPBE. In rev-vdW-DF2, all of them were too strong. RPBE's error is mostly that of NH₃ and two alkanes, which it binds too weakly or not at all. In rev-vdW-DF2, 7 differences between them of over 0.2 eV (0.61 on average) were 25% off, and 100% had the right sign. So rev-vdW-DF2 missed our pass mark (0.2 eV and 25%, with differences under 50% off and 85% right in sign). Trends between faces are barely tested. No measured case had a halogen, a precursor or a large ligand, or was on Mo or a compound.", "A random 75 early fragments were searched again, about three times as hard and from another seed. In rev-vdW-DF2 that found a state over 0.1 eV lower (3% of a mean formation energy) in 6 of them, by at most 0.8 eV. The larger ones among them had had about 50 to 65 starts on PET-MAD, where later ones have 112."], "formation_energy_eV": {"reaction": "CH4(g) → CH2* + H2(g)", "rev-vdW-DF2": 0.54, "r²SCAN+rVV10": 0.51, "optB88-vdW": 0.54, "RPBE": 0.93, "range": "0.42 eV, 67% of their mean size (0.03 eV without RPBE)", "signs": "agree"}, "in_rev-vdW-DF2": {"bonded": "C to 2 Si", "bonds_to_the_slab_Å": {"C1–Si(s)": [1.9, 1.94]}, "own_bonds_Å": {"C1–H2": 1.1, "C1–H3": 1.1}, "bader_charge_e": -1.22, "bader_charges_e": {"C1": -1.3, "H2": 0.05, "H3": 0.03}, "work_function_eV": {"clean": 4.63, "with_it": 4.43}, "largest_move_of_a_slab_atom_Å": 0.52, "wavenumbers_cm-1": "192 431 562 683 809 899 1326 2934 3009", "poses_and_their_eV_above_it_on_the_structures_mesh": [["C to 2 Si", 0.0], ["C to 1 Si and 1 W", 0.06]], "structure_Å": "C1 0.00 0.00 1.11; H2 -0.40 -0.72 1.84; H3 0.18 0.99 1.56; Si(s) -1.23 -0.17 -0.39; Si(s) 1.38 -0.73 0.03"}, "doubts": ["Some of these results are doubtful; see the notes after them."], "notes_on_the_results": {"doubts": ["It moves distant atoms of the slab by up to 0.41 Å, so its energy may include a change of the face itself."]}, "run_times": ["a search for a fragment's poses with the learned potential PET-MAD (87 atoms): 122 s on 16 vCPUs (AMD EPYC).", "relaxations with a learned potential, and not DFT (87 atoms): 12 s on one shared H100.", "rev-vdW-DF2 relaxation of a slab, 3 runs (84 to 87 atoms): 26 to 94 s each on 16 vCPUs (AMD EPYC).", "rev-vdW-DF2 single point on a slab, with a search for lower electronic states, 4 runs (84 to 87 atoms): 18 to 300 s each on 16 vCPUs (AMD EPYC).", "r²SCAN+rVV10 single point on a slab, with a search for lower electronic states, 2 runs (84 to 87 atoms): 68 to 126 s each on 16 vCPUs (AMD EPYC).", "optB88-vdW single point on a slab, with a search for lower electronic states, 2 runs (84 to 87 atoms): 23 to 53 s each on 16 vCPUs (AMD EPYC).", "RPBE single point on a slab, with a search for lower electronic states, 2 runs (84 to 87 atoms): 18 to 43 s each on 16 vCPUs (AMD EPYC).", "rev-vdW-DF2 force constants of an adsorbate by finite differences in the DFT code (87 atoms): 327 s on 16 vCPUs (AMD EPYC)."]}